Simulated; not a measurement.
{"formula": "La5Rh2O12", "space_group": "C2/m", "property": "relaxed structure and formation energy", "method": {"name": "r²SCAN", "program": "dft", "known_error": "On oxides and halides in our tests, it missed measured formation enthalpies by 0.07 eV per atom and volumes by 1% on average. Its competing phases and elements may have used any of our builds. Put on one zero, their energies agreed within 0.13 meV per atom in nine of ten, but about one magnetic run in fifty ended in another state."}, "notes": ["A learned potential took the relaxation's first steps, and DFT finished it. No distortion of lower symmetry was looked for, except any that an order of spins or orbitals brings, so the crystal may be unstable against one.", "The hull is built from a list of measured and predicted phases of these elements, in the same method. Most of those were relaxed by a learned potential and then loosely by DFT, which in a few left the potential's cell as it was.", "In our tests the cohesive energies of 22 transition metals missed by 0.4 eV per atom on average, and a compound carries its elements' errors in proportion.", "A label such as La1 counts that element's sites, in the structure's order.", "The formation energy is relative to double hcp La, fcc Rh and O₂ molecules.", "Our list of phases has no other structure of this formula, so none was compared.", "Its gap is called direct or indirect in the zone of the magnetic cell, which is twice as large as the crystal's primitive cell and folds its bands.", "The calculation leaves out spin–orbit coupling, which is strong on Rh, and can change or remove the moments, and with them the order and any gap.", "r²SCAN can choose the wrong magnetic order, or give one to a crystal that really has none."], "caution": "Some of these results are doubtful; see the notes after them.", "structure": {"cell": {"a": 12.885, "b": 6.112, "c": 7.705, "beta": 107.15}, "sites": [["La", "2a", 0, 0, 0], ["La", "4i", 0.3083, 0, 0.1437], ["La", "4i", 0.3067, 0, 0.6647], ["Rh", "4h", 0, 0.2453, 0.5], ["O", "4i", 0.0004, 0, 0.6668], ["O", "4i", 0.4989, 0, 0.6691], ["O", "8j", 0.1542, 0.2481, 0.0783], ["O", "8j", 0.1581, 0.2617, 0.5783]], "relaxed_in": "r²SCAN", "before_relaxation": {"source": "a calculated one from the Alexandria database", "space_group": "C2/m", "cell": {"a": 12.958, "b": 6.159, "c": 7.738, "beta": 107.24}, "sites": [["La", "2a", 0, 0, 0], ["La", "4i", 0.3076, 0, 0.1436], ["La", "4i", 0.308, 0, 0.666], ["Rh", "4h", 0, 0.2452, 0.5], ["O", "4i", 0.0006, 0, 0.6696], ["O", "4i", 0.4993, 0, 0.6727], ["O", "8j", 0.1539, 0.2478, 0.0774], ["O", "8j", 0.16, 0.2612, 0.5793]]}}, "values": {"formation_energy_eV_per_atom": -2.792, "energy_above_hull_meV_per_atom": 0, "cohesive_energy_eV_per_atom": 6.19, "band_gap_eV": 0.29, "gap_is_direct": true, "least_direct_gap_eV": 0.29, "density_g_per_cm3": 6.26, "volume_Å3_per_atom": 15.26, "magnetic_order": "antiferromagnetic", "kind_of_order_is_decided_in_this_method": true, "net_moment_μB_per_formula_unit": 0.0, "dimensions_of_bonding": 3, "is_polar": false, "nearest_neighbours_Å": {"Rh–O": 1.95, "La–O": 2.43}, "neighbours": {"La1": "6 O (4 at 2.43 and 2 at 2.57 Å) [LaO₆ octahedron, angles 77 to 103°]", "La2 and La3": "7 O at 2.43 to 2.52 Å", "Rh": "6 O (2 at 1.95, 2 at 1.97 and 2 at 2.03 Å) [RhO₆ octahedron, angles 80 to 99°]", "O1": "2 Rh at 1.97 Å (99° apart) and 1 La at 2.57 Å", "O2": "2 Rh at 2.03 Å (100° apart) and 2 La at 2.47 and 2.48 Å", "O3": "4 La (2 at 2.43, 1 at 2.44 and 1 at 2.45 Å)", "O4": "1 Rh at 1.95 Å and 3 La (1 at 2.43 and 2 at 2.52 Å)"}, "shortest_distances_of_other_pairs_Å": {"Rh–Rh": 3.0, "La–Rh": 3.47, "La–La": 3.68}, "lowest_mixture_of_other_formulas": [{"formula": "La3Rh3O11", "space_group": "Pn-3", "share_of_atoms": 0.597, "formation_energy_eV_per_atom": -2.199, "structure_is_by_analogy": true}, {"formula": "La2O3", "space_group": "P-3m1", "share_of_atoms": 0.351, "formation_energy_eV_per_atom": -3.683, "structure_is_from": "the Materials Project"}, {"formula": "La2O2(O2)", "space_group": "C2/m", "share_of_atoms": 0.053, "formation_energy_eV_per_atom": -3.141, "structure_is_by_analogy": true}], "energy_above_that_mixture_meV_per_atom": -22}, "notes_on_the_results": {"notes": ["Through its 6 O, La1 shares edges with 2 La, and corners with 8 La (La–O–La 122 to 124°) and 4 Rh. Through its 7 O, La2 shares edges with 7 La and 2 Rh, and corners with 3 La. Through its 7 O, La3 shares edges with 6 La and 2 Rh, and corners with 3 La and 2 Rh. Through its 6 O, Rh shares edges with 4 La and 2 Rh, and corners with 4 La.", "The relaxed crystal is itself among the listed phases, one from Alexandria.", "Without a U, the gap in r²SCAN of a compound with moments on an open d shell can be several times too narrow."]}, "run_times": {"relaxation_and_ground_state": ["The learned potential PET-MAD, first guess at the structure, which DFT may not use (19 atoms): 13 s on 4 vCPUs (AMD EPYC).", "r²SCAN single point (19 atoms, 36 k-points, spin-polarised): 22 s on 4 vCPUs (AMD EPYC).", "r²SCAN single point, 25 runs: from 8 s (19 atoms, 120 k-points, light settings) to 96 s (38 atoms, 192 k-points, spin-polarised) on 16 vCPUs (AMD EPYC), summing to 14 min.", "r²SCAN relaxation, 4 runs: from 21 s (19 atoms, 144 k-points, 7 steps) to 71 s (38 atoms, 72 k-points, spin-polarised, 6 steps) on 16 vCPUs (AMD EPYC), summing to 2.7 min.", "r²SCAN single point with band energies, 2 runs (38 atoms, 192 k-points, spin-polarised): 1.8 min (bands at 24 k-points) and 3.5 min (bands at 154 k-points) on 16 vCPUs (AMD EPYC).", "Together these used 5.8 vCPU-hours."]}}